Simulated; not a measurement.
{"formula": "Sr4P2BrCl", "space_group": "P2/m", "property": "effective masses", "method": {"name": "r²SCAN+rVV10 without spin–orbit coupling or phonons, as the bare bands' conductivity masses, averaged over each edge's carriers at 300 K", "program": "The DFT code and BoltzTraP2 26.3.1", "known_error": "We have no test on bands as narrow as its holes', whose masses depend strongly on the functional, and whose real carriers often hop as small polarons, while in our tests the electrons' masses of 12 semiconductors were 8% off HSE06's."}, "notes": ["A carrier's mass is the harmonic mean over directions.", "The distance to the next band is the least at one k-point, among the states within 0.1 eV of the edge.", "Coordinates of k are in the reciprocal axes of the conventional cell.", "The remaining notes are on the crystal's structure and ground state.", "The gap in r²SCAN+rVV10 is typically 20 to 30% too narrow, by our tests."], "structure": {"cell": {"a": 7.671, "b": 4.428, "c": 7.616, "beta": 109.62}, "sites": [["Sr", "2m", 0.2639, 0, 0.7856], ["Sr", "2n", 0.2408, 0.5, 0.2162], ["P", "1a", 0, 0, 0], ["P", "1e", 0.5, 0.5, 0], ["Br", "1f", 0, 0.5, 0.5], ["Cl", "1g", 0.5, 0, 0.5]], "relaxed_in": "r²SCAN+rVV10", "starting_structure": "a calculated one, made by putting other elements into a structure from the Materials Project or the Crystallography Open Database and relaxing it with the learned potential PET-OMat"}, "values": {"electron_mass_mₑ": 0.47, "electron_masses_by_direction_mₑ": {"at 8° from the normal to the ab plane": 0.46, "across that direction": 0.47}, "electron_density_of_states_mass_mₑ": 1.0, "effective_density_of_conduction_states_at_300_K_per_cm3": 2.6e+19, "conduction_bottom_at": "zone-boundary point k = (0.5, 0.5, −0.5)", "distance_to_the_next_conduction_band_eV": 0.0, "hole_mass_mₑ": 3.2, "hole_masses_by_direction_mₑ": {"along b": 1.9, "at 9° from the normal to the bc plane": 4.0, "at 9° from c": 6.6}, "hole_density_of_states_mass_mₑ": 4.4, "effective_density_of_valence_states_at_300_K_per_cm3": 2.4e+20, "valence_top_at": "Γ", "distance_to_the_next_valence_band_eV": 0.0}, "ground_state": {"method": "r²SCAN+rVV10", "program": "dft", "energy_above_hull_meV_per_atom": 9, "magnetic_order": "none"}, "notes_on_the_results": {"notes": ["The conduction band comes within 0.02 eV of its bottom at Γ too."]}, "run_times": {"this_property": ["r²SCAN+rVV10 single point with band energies, 5 runs (8 atoms, 36 k-points): from 8 s (bands at 263 k-points) to 18 s (bands at 320 k-points) on 16 vCPUs (Intel Xeon), summing to 58 s.", "r²SCAN+rVV10 single point with band energies (8 atoms, 36 k-points, bands at 9 k-points): 8 s on 4 vCPUs (Intel Xeon).", "BoltzTraP2, band interpolation and Boltzmann transport (8 atoms, 6 bands, 595 irreducible k-points): 27 s on 4 vCPUs (AMD EPYC).", "Together these used 18 vCPU-minutes."]}}